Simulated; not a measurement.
{"formula": "Li2Cu2PuS4", "space_group": "C2/m", "property": "Bader charges", "method": {"name": "r²SCAN, with Bader's analysis of the density", "program": "our DFT code", "known_error": "In our tests on over 100 crystals, our DFT code's and VASP's mean charges of an element differed by 0.01 e in the median, and by about 0.3 e at most, in perchlorates, where our DFT code's match a calculation with all the electrons."}, "notes": ["A Bader charge is not an oxidation state: in a salt it's usually smaller, and in an alloy it also counts how the atoms share the space.", "Our own script averages the atoms' charges, and gives any maximum of the density on a bond between two like atoms of a non-metal or metalloid to those atoms.", "The values leave out spin–orbit coupling.", "The remaining notes are on the crystal's structure and ground state.", "A partly filled 5f shell has several states in r²SCAN, and a calculation can end in one that is up to 0.1 eV per atom above the lowest, with another gap and another ranking of the magnetic orders.", "r²SCAN puts the filled 5f levels of plutonium too high and the empty ones too low, so the real gap may be much wider than r²SCAN's.", "r²SCAN can choose the wrong magnetic order, or give one to a crystal that really has none."], "caution": "The crystal's structure or ground state is in some doubt; see the notes after the results.", "values": {"mean_charges_e": {"Li": 0.91, "Cu": 0.47, "Pu": 1.85, "S": -1.15}, "mean_basin_volumes_Å3": {"Li": 4.3, "Cu": 13.0, "Pu": 18.2, "S": 28.6}}, "structure": {"cell": {"a": 14.22, "b": 3.776, "c": 7.441, "beta": 123.17}, "sites": [["Li", "4i", 0.1431, 0, 0.5573], ["Cu", "4i", 0.3235, 0, 0.0324], ["Pu", "2a", 0, 0, 0], ["S", "4i", 0.2255, 0, 0.2021], ["S", "4i", 0.4865, 0, 0.7263]], "relaxed_in": "r²SCAN", "starting_structure": "a calculated one from the Open Quantum Materials Database"}, "ground_state": {"method": "r²SCAN", "program": "our DFT code", "energy_above_hull_meV_per_atom": 20, "magnetic_order": "ferromagnetic", "kind_of_order_is_decided_in_this_method": false}, "notes_on_the_results": {"notes": ["The remaining notes are on the crystal's structure and ground state.", "The ground state's moments on plutonium are the spins alone, without the orbital moments that spin–orbit coupling brings. The real moments on plutonium, and their order, may be quite different, or they may vanish.", "The magnetic order is undecided, since the states that were compared may fill their orbitals differently."]}, "run_times": {"this_property": ["Our DFT code, r²SCAN single point with Bader charges (9 atoms, 240 k-points, spin-polarised): 34 s on 16 vCPUs (Intel Xeon)."]}}